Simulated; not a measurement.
{"formula": "SrZn2O3", "space_group": "Immm", "property": "effective masses", "method": {"name": "r²SCAN without spin–orbit coupling or phonons, as the bare bands' conductivity masses, averaged over each edge's carriers at 300 K", "program": "The DFT code and BoltzTraP2 26.3.1", "known_error": "In our tests against HSE06 with spin–orbit coupling, r²SCAN's mean masses were 8% off for the electrons of 12 semiconductors and 13% off for the holes of nine, which were mostly too light."}, "notes": ["A carrier's mass is the harmonic mean over directions.", "The distance to the next band is the least at one k-point, among the states within 0.1 eV of the edge.", "Coordinates of k are in the reciprocal axes of the conventional cell.", "The remaining notes are on the crystal's structure and ground state.", "The gap of an oxide of Zn, Cd, In or tetravalent Sn in r²SCAN is often half the real one."], "structure": {"cell": {"a": 3.322, "b": 4.261, "c": 10.433}, "sites": [["Sr", "2a", 0, 0, 0], ["Zn", "4i", 0, 0, 0.3119], ["O", "2c", 0.5, 0.5, 0], ["O", "4j", 0.5, 0, 0.1986]], "relaxed_in": "r²SCAN", "starting_structure": "a calculated one from the Open Quantum Materials Database"}, "values": {"electron_mass_mₑ": 0.31, "electron_masses_by_direction_mₑ": {"along c": 0.29, "along a": 0.31, "along b": 0.34}, "electron_density_of_states_mass_mₑ": 0.31, "effective_density_of_conduction_states_at_300_K_per_cm3": 4.2e+18, "conduction_bottom_at": "Γ", "distance_to_the_next_conduction_band_eV": 2.9, "hole_mass_mₑ": 1.2, "hole_masses_by_direction_mₑ": {"along b": 0.47, "along a": 3.6, "along c": 7.2}, "hole_density_of_states_mass_mₑ": 3.5, "effective_density_of_valence_states_at_300_K_per_cm3": 1.6e+20, "valence_top_at": "zone-boundary point k = (0.5, 0.5, 0)", "distance_to_the_next_valence_band_eV": 0.64}, "ground_state": {"method": "r²SCAN", "program": "dft", "energy_above_hull_meV_per_atom": 33, "magnetic_order": "none"}, "notes_on_the_results": {"notes": ["The remaining notes are on the crystal's structure and ground state.", "The crystal's relaxation began in space group Pmmn with 12 atoms in the primitive cell, and ended within 0.03 Å of the higher symmetry of space group Immm."]}, "run_times": {"this_property": ["r²SCAN single point with band energies, 5 runs (6 atoms, 144 k-points): from 9 s (bands at 149 k-points) to 11 s (bands at 259 k-points) on 4 vCPUs (AMD EPYC), summing to 49 s.", "BoltzTraP2, band interpolation and Boltzmann transport (6 atoms, 2 bands, 656 irreducible k-points): 10 s on 4 vCPUs (AMD EPYC).", "Together these used 3.9 vCPU-minutes."]}}